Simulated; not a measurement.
{"formula": "SiO2", "space_group": "P3_221", "property": "point defect", "of": {"defect": "interstitial Al"}, "method": {"name": "HSE06 supercell at one k-point, with the atoms relaxed from where r²SCAN left them after a search in PBEsol, and corrected for its size", "program": "VASP 6.6.1, with our DFT code for the band gap and the permittivities, and pydefect 0.10.1 for the correction", "known_error": "This sort of defect wasn't checked systematically, but donors' levels deeper than 0.1 eV were 0.3 eV from measured ones on average, and anion vacancies' 0.5 eV; those tests had no relaxation in the hybrid. This method failed a later check on impurities of many sorts, though it would have passed without the cases in Ge. It missed 11 of 52 measured levels, and we allowed at most a fifth. With each missed one put at a band edge, it was off by 17% of the gap on average, and a guess of mid-gap by 24%. That leaves out 54 more, which it hadn't settled or hadn't been run for. Of the 33 in hosts other than Ge it missed 2, and was off by 9%, against that guess's 24%."}, "notes": ["Charges from +3 to −3 were calculated, in a supercell of 72 atoms whose images lie 9.8 Å apart. There, at one mean-value k-point, away from Γ, VASP relaxed 26 defect structures with PBEsol, and then, with r²SCAN, the best at each charge that the defect held. A relaxation stops, often at its first step in the second functional, once it is predicted to gain under 4 meV more in the first or 8 meV in the second, and that gain is counted. One that runs out of steps may have up to 50 meV left. The size correction (after Kumagai and Oba) uses a static permittivity of 4.4 to 4.6 by axis.", "Each charge's spin was chosen at a k-point that splits degenerate levels, and in PBEsol unless another came close there, so a higher one may be the true one. Only its likeliest places were calculated, so a lower one may have been missed. Only the nearest neighbours are listed, so longer bonds may be left out.", "The remaining notes are on the crystal's structure and ground state.", "The gap in r²SCAN is typically 20 to 30% too narrow, by our tests."], "caution": "Some of these results are doubtful; see the notes after them.", "structure": {"cell": {"a": 4.923, "c": 5.418}, "sites": [["Si", "3a", 0.4693, 0, "2/3"], ["O", "6c", 0.1448, 0.7315, 0.5483]], "relaxed_in": "r²SCAN", "starting_structure": "a measured one from the Crystallography Open Database"}, "values": {"stable_charges": null, "transition_levels": null}, "ground_state": {"method": "r²SCAN", "program": "our DFT code", "energy_above_hull_meV_per_atom": 0, "magnetic_order": "none"}, "notes_on_the_results": {"notes": ["The defect's levels aren't settled, since at a charge of −1 and −3 the whole cell rearranged. Started from the same rearrangement, the perfect supercell gains nothing that matters in PBEsol, so the rearrangement is the defect's own, and reaches too far for this cell. The study goes on without counting those runs of the defect, so none of the numbers below is settled.", "VASP then relaxed the perfect cell and nine of the defect's structures in HSE06, on the same lattice. The perfect cell's atoms moved by up to 0.02 Å, which gained 0.05 eV, and the defect's structures were given the same moves beforehand. The valence-band top is the perfect cell's highest level, moved by r²SCAN's step from its k-point to the true top. The gap of 7.81 eV is HSE06's by our DFT code on r²SCAN's structure, plus the 0.03 eV by which relaxing widened it at the cell's k-point.", "As the Fermi level rises through the gap, the defect's charge goes from +3 to +1, then 0, then −1. (+3/+1) lies 3.60 eV above the valence-band top and 4.21 eV below the conduction-band bottom. It takes more than one electron at once (negative U), and there the charge +2 lies 0.12 eV higher. (+1/0) lies 5.81 eV above the valence-band top and 2.00 eV below the conduction-band bottom. (0/−1) lies 6.92 eV above the valence-band top and 0.89 eV below the conduction-band bottom.", "Counting from the valence-band top, the study from r²SCAN's energies, in HSE06's gap of 7.78 eV on r²SCAN's structure, has (+3/+1) at 3.61 eV; (+1/0) at 5.82 eV; (0/−1) at 7.02 eV.", "At a charge of +3, it has 4 O at 1.80 Å. At a charge of +1, it has 4 O at 1.65 to 1.91 Å, and one Si atom has moved 1.4 Å away from it. At a charge of 0, with one unpaired electron and 50% of the atoms' spin on one Al, it has 2 O at 1.68 to 1.80 Å, and one Si atom has moved 1.5 Å away from it. At a charge of −1, it has 2 O at 2.08 to 2.12 Å and 2 Si at 2.47 Å, and 2 O atoms have moved 0.7 Å away from it.", "The defect's own relaxation in HSE06 gained 0.01 eV at +3, 0.01 eV at +2, 0.02 eV at +1, 0.03 eV at 0, 0.02 eV at −1, 0.18 eV at −2 and 0.03 eV at −3.", "At a charge of +3 the defect can capture an electron from the conduction-band bottom, which frees 4.09 eV. Its luminescence isn't settled, since its levels aren't, so these numbers are only for information. The atoms then move, by 7.0 amu^½ Å in mass-weighted distance, and give 1.57 eV to phonons, so the emission peaks at 2.52 eV. Of that relaxation, 0.35 eV is the correction for the cell's size, mostly for the ions' polarisation beyond it. The motion and its forces are only those within the cell. By the forces that set off that motion, the phonons' mean energy is 49 meV, and so the Huang–Rhys factor is 32. That makes the band 0.65 eV wide at half its height in the cold, and 0.76 eV at 300 K. The two states' parabolas cross 1.0 eV up, which is the classical barrier to capture without light. Any error in HSE06's gap passes into these energies. This capture is at the level (+3/+2), 3.72 eV above the valence-band top and 4.09 eV below the conduction-band bottom. That isn't among the levels above, since the state at a charge of +2 misses being stable by 0.12 eV where it comes nearest. In that state, with one unpaired electron and 56% of the atoms' spin on one Al, it has 4 O at 1.93 to 2.07 Å.", "At a charge of −1 and −3 at least one starting structure didn't settle, or rearranged the whole cell, and is left out.", "These further numbers aren't settled. States at a charge of −1 and −3 aren't counted, since the whole cell rearranged before the hybrid's own relaxation. If they are counted, then by HSE06's own states, at +3, +2, +1, 0, −1, −2 and −3, (+1/−1) lies 2.29 eV below the conduction-band bottom, and the uncounted state at a charge of −3 misses being stable by 1.41 eV.", "No functional gave this defect settled charges or levels, so there are none to compare. The defect wasn't calculated in DD-RSH-CAM.", "Across a series of dopants between the atoms in this crystal, r²SCAN and HSE06 agree on the trend of the levels that both give as values. Among 7 dopants, 26 pairs of those levels have the same charges and lie at least 5% of the gap apart in some functional, and both put 26 of these pairs in the same order. That leaves out any level that one of them doesn't settle, on which they may agree less. On whether a dopant can turn positive, negative, both or neither anywhere in the gap, they agree for 8 of the 8 whose stable charges both give. DD-RSH-CAM has too few of those levels to be compared."]}, "run_times": {"this_property": ["Our DFT code, r²SCAN single point (9 atoms, 5×5×5 k-mesh): 3 s on 4 vCPUs (AMD EPYC).", "Our DFT code, HSE06 single point with band energies (9 atoms, 4×4×4 k-mesh, bands at 3 k-points): 11 s on 16 vCPUs (AMD EPYC).", "Our DFT code, r²SCAN single point with band energies (9 atoms, 180 k-points, bands at 4 k-points): 4 s on 4 vCPUs (AMD EPYC).", "Our DFT code, r²SCAN DFPT Γ-point phonons, permittivity and Born charges with their ground state (9 atoms, 5×5×5 k-mesh, further k-points of its own for the field's response): 11 s on 16 vCPUs (AMD EPYC).", "pydefect, finite-size charge corrections, 43 runs: 1 to 3 s each on 4 vCPUs (AMD EPYC), summing to 85 s.", "Its runs, timed or not, include those on the perfect crystal, and the semilocal search for the defect's structures."]}}